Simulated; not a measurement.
{"formula": "Mg3Ag2Al", "space_group": "P4/mmm", "property": "plasma frequency and Fermi velocity", "method": {"name": "r²SCAN", "program": "Our DFT code and BoltzTraP2 26.3.1", "known_error": "In our tests on 28 metals, its plasma frequencies missed the measured ones by 13% in the median and were mostly too high, most of all in the magnets Fe and FeSn, at 1.7 and 2.6 times the measured."}, "notes": ["BoltzTraP2 interpolated the bands from 1125 irreducible k-points. The sums over the Fermi surface are at 300 K, without spin–orbit coupling. The plasma frequency is Drude's, unscreened. All electrons are taken to have one mean free path λ, which isn't calculated. Correlations that make electrons heavier are left out."], "values": {"plasma_frequency_eV": 6.98, "rms_fermi_velocity_1e5_m_per_s": 11.1, "resistivity_times_mean_free_path_1e-16_ohm_m2": 11.8, "lowest_plasma_frequency_eV": 6.94, "highest_plasma_frequency_eV": 7.0, "resistivity_times_mean_free_path_along_best_axis_1e-16_ohm_m2": 11.7, "resistivity_times_mean_free_path_along_worst_axis_1e-16_ohm_m2": 12.0}, "structure": {"cell": {"a": 3.33, "c": 9.921}, "sites": [["Mg", "1a", 0, 0, 0], ["Mg", "2g", 0, 0, 0.3247], ["Ag", "2h", 0.5, 0.5, 0.1661], ["Al", "1d", 0.5, 0.5, 0.5]], "relaxed_in": "r²SCAN", "starting_structure": "a calculated one from the Alexandria database"}, "ground_state": {"method": "r²SCAN", "program": "our DFT code", "energy_above_hull_meV_per_atom": 55, "magnetic_order": "none"}, "repeats": [{"of": "a sum over the Fermi surface", "report": ["Fermi surface at 300 K, on the structure that our DFT code relaxed, by BoltzTraP2 on VASP's bands in r²SCAN without spin–orbit coupling.", "The plasma frequency is 7.00 eV in the ab plane and 6.94 along c, with a root mean square of 6.98. The root-mean-square velocity is 11.1 × 10⁵ m/s. On its own k-mesh and at 300 K, this sum has 0.28 states per eV and atom at the Fermi level.", "With one mean free path for all electrons, the resistivity times that path is 11.7 × 10⁻¹⁶ Ω m² in the ab plane and 12.0 along c, with a harmonic mean of 11.8.", "Each run chooses its own uniform k-mesh, which here has 14,112 points, so part of any difference from another run may be the mesh's."], "run_times": {"this_calculation": ["BoltzTraP2, band interpolation and Boltzmann transport, 4 runs (6 atoms): from 12 s (4 bands, 84 irreducible k-points) to 19 s (6 bands, 1,125 irreducible k-points) on 4 vCPUs (AMD EPYC), summing to 59 s."]}}], "notes_on_the_results": {"notes": ["The plasma frequency is 7.00 eV in the ab plane and 6.94 along c, with a root mean square of 6.98. On their own k-mesh, these sums have 0.28 states per eV and atom at the Fermi level.", "The resistivity times λ is 11.7 × 10⁻¹⁶ Ω m² in the ab plane and 12.0 along c, with a harmonic mean of 11.8.", "The remaining notes are on the crystal's structure and ground state.", "The crystal lies 55 meV per atom above another structure of this formula, one built by analogy with a form of Mg₃Pt₂Al, in space group Fd-3m."]}, "run_times": {"this_property": ["Our DFT code, r²SCAN single point with band energies, 5 runs (6 atoms, 392 k-points): from 10 s (bands at 84 k-points) to 26 s (bands at 320 k-points) on 4 vCPUs (Intel Xeon), summing to 93 s.", "Our DFT code, r²SCAN single point with band energies, 2 runs (6 atoms, 392 k-points): 7 s (bands at 459 k-points) and 15 s (bands at 1,125 k-points) on 16 vCPUs (Intel Xeon).", "BoltzTraP2, band interpolation and Boltzmann transport, 4 runs (6 atoms): from 11 s (5 bands, 84 irreducible k-points) to 20 s (6 bands, 1,125 irreducible k-points) on 4 vCPUs (AMD EPYC), summing to 60 s.", "Together these used 16 vCPU-minutes."]}}